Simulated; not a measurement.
{"conductor": "Ta2N (anti-CdI2 type)", "space_group": "P-3m1 (164)", "shape": "a free-standing wire along [0001]", "atoms_in_the_bare_cut's_repeat": "Ta20N10", "nominal_diameter_nm_at_r²SCAN's_lattice": 1.02, "series": ["The wires of Ta2N (anti-CdI2 type) along [0001]"], "about": "The ballistic conductance counts the channels that are open along the current, with the atoms at rest. It's the most that this perfect periodic structure could pass, with ideal contacts, and isn't a resistivity: a real line conducts far less once it's longer than a mean free path, and roughness can scatter its surface's states most.", "method": "Plane-wave PAW DFT in VASP, in r²SCAN, PBEsol, RPBE and PBEsol+SOC, at 450 eV, with the datasets N and Ta_pv, about 11 Å of vacuum and no dipole correction. The structure is r²SCAN's, and in PBEsol and RPBE it's scaled evenly to that method's own bulk volume, without being relaxed again. PBEsol+SOC adds spin–orbit coupling to PBEsol's converged potential from a run with no spin, without further self-consistency. The self-consistent run, which gives the work function, has a Gaussian smearing of 0.06 eV, and k-points that span 60 Å or more. In its fixed potential we took the bands and their slopes at 39 k-points in r²SCAN, on a mesh that is 3 times as fine near the Fermi level. Our own script then continued each level linearly across its cell of that mesh, found the chemical potential at 300 K, and averaged the number of open channels over the electrons' energies. The bulk's values are calculated likewise, along the same direction. The nominal diameter and cross-section are those of a cylinder that holds the conductor's atoms at the bulk's mean volume for an atom. The excess energy is at 0 K, over as much of the bulk crystal as its atoms make. 1 fΩ m² is 10⁻¹⁵ Ω m², and one quantum is 77.5 µS.", "structure_found_by": "Of the round cuts of about this diameter through the crystal, we took the one that breaks the fewest bonds for its girth and keeps near the formula, by a count of bonds and not by DFT. It keeps r²SCAN's bulk lattice along its axis, in the shortest repeat. PBEsol relaxed all its atoms, both as cut and from a shaken start with no symmetry. The shaken one ended no lower, to within 9 meV, so r²SCAN then relaxed the other. Longer repeats and other packings weren't searched, so it needn't be the lowest form, and a real wire might reconstruct or break up. r²SCAN's relaxation has 0.1 eV of smearing, and k-points that span 80 Å or more. With those it also tried a start with parallel moments and one with mixed signs. The cell is 0.250 eV lower with moments, so it was relaxed again with them, and the other methods start from those. Each method's final run also started from larger moments, whose state is taken, with no further relaxation, if it's over 3 meV lower. r²SCAN was also searched again with its final run's settings, from parallel and mixed moments, and the lowest settled state is taken if it's over 3 meV lower, in that method alone and with no further relaxation. Another magnetic order may be lower still.", "tests": "Our sums gave free electrons' exact conductance within 1% in one, two and three dimensions, but they can miscount at a node or a small gap, usually upwards, unless the mesh there is very fine. Several metals' bulk conductances are within about 1% of those that a second code, our DFT code, gave by another method, and CoSi's and CuAl2's within 3%. A finer mesh moved most tested bulks' by at most about 1%. In six wires, of Cu, Ru, Mo, NiAl, CoSi and NbAs, a cutoff of 600 eV, 5 Å more vacuum or denser k-points in the self-consistent run moved r²SCAN's conductance by at most 1.3%, its excess energy by 0.2% and its work function by 0.09 eV (2%). Two other settings matter more. ", "lab_check": "The conductance hasn't been checked against measurements. The work functions missed our check, on 24 clean faces of ten elements, in films of 1.5 nm or more, against Derry, Kern and Worth's recommended values (as arXiv:1902.07811 quotes them). On average r²SCAN's were 0.28 eV (5.9%) off, PBEsol's 0.20 eV (4.2%) and RPBE's 0.41 eV (8.7%), mostly too low, where our mark was 5%. Their changes between faces were 38 to 43% off, against a mark of 35%, though about 89% had the right sign.", "doubts": ["Some of these results are doubtful; see the notes after them."], "results": {"r²SCAN": {"ballistic_conductance_along": {"[0001]": {"in_quanta_of_2e2_over_h": 3.84, "per_area_of_the_cross_section_per_fOhm_m2": 0.363, "the_bulk's_per_fOhm_m2": 0.924, "over_the_bulk's": 0.393, "quanta_with_the_chemical_potential_shifted_by_eV": {"-0.2": 3.37, "-0.1": 3.39, "+0.1": 3.2, "+0.2": 3.61}, "percent_in_the_up_spin": 48, "conductivity_over_the_bulk's_if_all_states_had_one_lifetime": 0.0972}}, "the_bulk's_density_of_states": 0.38, "work_function_eV": 3.89, "excess_energy_eV_per_atom": 0.982, "excess_energy_per_nominal_surface_J_m2": 3.01, "moments_in_the_atoms'_spheres_muB": {"least": -0.17, "most": 0.22, "sum": 1.18}}, "PBEsol": {"lengths_scaled_by": 0.9957, "ballistic_conductance_along": {"[0001]": {"in_quanta_of_2e2_over_h": 3.16, "per_area_of_the_cross_section_per_fOhm_m2": 0.302, "the_bulk's_per_fOhm_m2": 0.911, "over_the_bulk's": 0.332, "quanta_with_the_chemical_potential_shifted_by_eV": {"-0.2": 3.8, "-0.1": 3.01, "+0.1": 2.85, "+0.2": 2.55}, "percent_in_the_up_spin": 44, "conductivity_over_the_bulk's_if_all_states_had_one_lifetime": 0.0532}}, "density_of_states_at_the_chemical_potential_per_eV_and_atom_of_the_conductor": 0.863, "the_bulk's_density_of_states": 0.377, "work_function_eV": 3.93, "excess_energy_eV_per_atom": 1.045, "excess_energy_per_nominal_surface_J_m2": 3.22, "moments_in_the_atoms'_spheres_muB": {"least": -0.01, "most": 0.07, "sum": 0.4}}, "RPBE": {"lengths_scaled_by": 1.009, "ballistic_conductance_along": {"[0001]": {"in_quanta_of_2e2_over_h": 3.05, "per_area_of_the_cross_section_per_fOhm_m2": 0.284, "the_bulk's_per_fOhm_m2": 0.893, "over_the_bulk's": 0.318, "quanta_with_the_chemical_potential_shifted_by_eV": {"-0.2": 3.36, "-0.1": 2.9, "+0.1": 3.14, "+0.2": 2.7}, "percent_in_the_up_spin": 41, "conductivity_over_the_bulk's_if_all_states_had_one_lifetime": 0.0588}}, "density_of_states_at_the_chemical_potential_per_eV_and_atom_of_the_conductor": 0.695, "the_bulk's_density_of_states": 0.4, "work_function_eV": 3.77, "excess_energy_eV_per_atom": 0.868, "excess_energy_per_nominal_surface_J_m2": 2.61, "moments_in_the_atoms'_spheres_muB": {"least": -0.06, "most": 0.14, "sum": 0.69}, "another_state_of_the_spins": {"from": "larger starting moments", "the_cell's_energy_over_the_state_above_eV": 0.007, "moments_muB": {"least": -0.04, "most": 0.22, "sum": 1.47}}}, "PBEsol+SOC": {"lengths_scaled_by": 0.9957, "ballistic_conductance_along": {"[0001]": {"in_quanta_of_2e2_over_h": 2.67, "per_area_of_the_cross_section_per_fOhm_m2": 0.255, "the_bulk's_per_fOhm_m2": 0.859, "over_the_bulk's": 0.297, "quanta_with_the_chemical_potential_shifted_by_eV": {"-0.2": 3.07, "-0.1": 2.73, "+0.1": 2.08, "+0.2": 2.14}, "conductivity_over_the_bulk's_if_all_states_had_one_lifetime": 0.0355}}, "density_of_states_at_the_chemical_potential_per_eV_and_atom_of_the_conductor": 0.965, "the_bulk's_density_of_states": 0.367}}, "agreement_on_the_conductance_per_area": {"[0001]": {"range_across_methods_as_percent_of_their_mean": 36, "it_is": "below the bulk's in every method"}}, "inside_the_wire": {"about": "In r²SCAN. The shares of the conductance along [0001] weigh each state by its projections on the atoms' spheres, which favour d orbitals.", "a_bond_joins_atoms_of_the_ideal_cut_within_A": 2.61, "percent_of_the_bulk's_bonds_lost": 22, "mean_change_in_a_bond's_length_percent": -2.1, "widest_distance_across_between_nuclei_A": 9.5, "percent_of_atoms_that_lost_a_bond": 53, "percent_of_the_conductance_on_those": 65}, "structure_in_r²SCAN": {"repeat_A": [[4.8955, 0.0, 0.0]], "currents'_directions": {"[0001]": [1.0, 0.0, 0.0]}, "atoms_A": [["Ta", 3.632, 5.225, 9.942], ["N", 0.007, 5.225, 8.203], ["Ta", 1.256, 3.724, 9.102], ["Ta", 1.256, 6.726, 9.103], ["N", -0.024, 3.665, 10.847], ["Ta", 3.628, 3.669, 7.268], ["Ta", 3.628, 6.781, 7.269], ["N", -0.024, 6.784, 10.848], ["Ta", 1.29, 5.224, 11.927], ["Ta", 1.296, 5.226, 6.346], ["Ta", 3.602, 2.008, 9.965], ["N", 0.024, 2.184, 8.196], ["N", 0.024, 8.266, 8.196], ["Ta", 3.602, 8.441, 9.965], ["Ta", 3.579, 3.745, 12.502], ["N", 0.049, 3.689, 5.49], ["Ta", 1.285, 2.161, 11.585], ["Ta", 1.194, 2.305, 6.463], ["N", 0.049, 6.763, 5.49], ["Ta", 3.579, 6.704, 12.503], ["Ta", 1.195, 8.146, 6.464], ["Ta", 1.284, 8.289, 11.586], ["Ta", 1.266, 0.716, 8.978], ["N", -0.262, 5.223, 13.294], ["Ta", 3.778, 5.226, 4.949], ["N", 0.234, 0.764, 10.694], ["Ta", 3.514, 0.832, 7.326], ["Ta", 1.267, 9.734, 8.979], ["Ta", 3.514, 9.619, 7.326], ["N", 0.234, 9.686, 10.694]], "their_moments_muB": [-0.01, 0.0, -0.01, -0.01, -0.01, -0.01, -0.01, -0.01, 0.01, 0.01, 0.0, -0.01, -0.01, 0.0, 0.18, 0.01, 0.22, -0.17, 0.01, 0.18, -0.17, 0.22, 0.21, 0.02, 0.19, 0.02, 0.05, 0.21, 0.05, 0.02]}, "notes_on_the_results": {"doubts": ["It has moments in r²SCAN, unlike the bulk in these runs. r²SCAN tends to overestimate a metal's moments, so they may be too large or spurious.", "The methods differ by over half on the largest moment, which is part of their spread.", "PBEsol's state has some spin, which PBEsol+SOC leaves out, so their difference needn't have the size, or even the sign, of spin–orbit coupling's own effect.", "In RPBE two starts ended in different states of the spins. "]}, "run_times": ["r²SCAN relaxation of a bulk crystal, in VASP, 2 runs (3 atoms): 51 to 266 s each on 16 vCPUs (AMD EPYC).", "r²SCAN bands of a bulk crystal, in VASP (3 atoms): 279 s on 32 vCPUs (Intel Xeon).", "PBEsol relaxation of a bulk crystal, in VASP, 2 runs (3 atoms): 14 to 103 s each on 16 vCPUs (AMD EPYC).", "PBEsol bands of a bulk crystal, in VASP (3 atoms): 78 s on 32 vCPUs (AMD EPYC).", "RPBE relaxation of a bulk crystal, in VASP, 2 runs (3 atoms): 65 to 81 s each on 16 vCPUs (AMD EPYC).", "RPBE bands of a bulk crystal, in VASP (3 atoms): 139 s on 32 vCPUs (AMD EPYC).", "PBEsol bands with spin–orbit coupling of a bulk crystal, in VASP (3 atoms): 361 s on 32 vCPUs (Intel Xeon).", "PBEsol relaxation of a wire, in VASP, 2 runs (30 atoms): 1,090 to 1,536 s each on 32 vCPUs (AMD EPYC, Intel Xeon).", "r²SCAN relaxation of a wire, in VASP, 2 runs (30 atoms): 2,486 to 4,641 s each on 32 vCPUs (Intel Xeon).", "r²SCAN single point of a wire, in VASP, 5 runs (30 atoms): 924 to 10,174 s each on 32 vCPUs (AMD EPYC, Intel Xeon).", "r²SCAN bands of a wire, in VASP (30 atoms): 8,115 s on 32 vCPUs (Intel Xeon).", "r²SCAN single point of a bulk crystal, in VASP (3 atoms): 77 s on 16 vCPUs (AMD EPYC).", "PBEsol bands of a wire, in VASP (30 atoms): 4,398 s on 32 vCPUs (AMD EPYC).", "PBEsol single point of a wire, in VASP (30 atoms): 931 s on 32 vCPUs (AMD EPYC).", "PBEsol single point of a bulk crystal, in VASP (3 atoms): 42 s on 16 vCPUs (AMD EPYC).", "RPBE bands of a wire, in VASP (30 atoms): 3,009 s on 32 vCPUs (AMD EPYC).", "RPBE single point of a wire, in VASP (30 atoms): 596 s on 32 vCPUs (AMD EPYC).", "RPBE single point of a bulk crystal, in VASP (3 atoms): 55 s on 16 vCPUs (AMD EPYC).", "PBEsol bands with spin–orbit coupling of a wire, in VASP (30 atoms): 5,748 s on 32 vCPUs (AMD EPYC)."]}